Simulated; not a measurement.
{"reaction": "[Co(H₂O)₆]²⁺ + NH₂OH ⇌ [Co(NH₂OH)(H₂O)₅]²⁺ + H₂O", "what": "Binding of NH₂OH, to give Co(II) with 1 × hydroxylamine, at a net charge of +2", "ligand": {"name": "hydroxylamine", "as_a_neutral_molecule": "NH₂OH", "SMILES_without_its_movable_protons,_and_with_its_donors_numbered": "[NH2:1][O-:2]"}, "about": "An equilibrium in water at 25 °C and infinite dilution, of the sort that decides what wet etches, cleans and polishes dissolve and keep in solution. A complex here has one central atom, and is given in its lowest form found, with whatever number of bound waters that has. Ions and ligands are crossed to fill series, so many of these species would really precipitate, polymerise or react further, or form too slowly to be seen, and none of that is considered.", "series": ["Binding of NH₂OH, to give M(II) with 1 × hydroxylamine, at a net charge of +2", "Binding of L, with a charge of 0, to give Co(II) with 1 × L, at a net charge of +2", "Binding of NH₂OH, to give Co(II) with n × hydroxylamine, at a net charge of +2"], "method": {"solvent": "There are two models of the water, both inside a continuum. The fuller one gives each solute 12 explicit outer waters, beyond any that are bound to its centre. The other has no outer waters. The continuum has no hydrogen bonds, and hydrates small or highly charged ions too weakly, so without outer waters a reaction that neutralises charge is often too favourable by many powers of ten.", "structures": "The learned potential OrbMol-v2, with a cheap continuum and corrections from DFT, searched the number of bound waters, the donors, the protons' places, the shape and the conformation. The lowest forms were then relaxed in B3LYP-D4 by PySCF, in C-PCM water with SMD's radii, with def2-SVP on H to F, def2-TZVP on heavier atoms (less the main groups' f functions), and diffuse functions on N, chalcogens and halogens. They were ranked by their free energy in ωB97M-V, the main method, less 8 kJ/mol for each bound water, which is our estimate of its gain from outer waters. The lowest was given outer waters, as were any close second and any likely form with one or two more bound waters, which may last only among outer ones. The lowest of those was then taken, by that method and the potential's vibrations, or by DFT's own where those were in doubt. It's used in every method. The model with no outer waters uses the form from which that cluster was begun, which needn't be its own lowest. Except under its clusters, a species is described below as it is with no outer waters.", "outer_waters": "The learned potential searched about 250 arrangements of the outer waters on that form, and B3LYP-D4 relaxed the whole of the likeliest cluster in which the solute keeps its protons and ligands. Its vibrations are from one-sided differences of DFT's forces, less the potential's estimate of their anharmonic error. A solute X has the chemical potential of X(H₂O)₁₂, less that of (H₂O)₁₂ at a twelfth of the liquid's concentration. One minimum so stands for the liquid's many arrangements. Bound waters may come off as it relaxes, which leaves more than 12 outer ones, and those further ones are subtracted at water's own chemical potential. The solute's conformation isn't searched again among the waters, so it may keep an inner hydrogen bond that they would really open. A free ligand, or an ion with only water's ligands, usually has the mean of two or three independent searches. Any CCSD(T) value with outer waters is ωB97M-V's, plus what CCSD(T) changes in the reaction without them, in which each proton is for this counted as H₃O⁺ less H₂O. There is none if a species has another form among the waters.", "free_energies": "All methods share the terms for nuclear motion: a rigid rotor with B3LYP-D4's unscaled harmonic vibrations, from differences of its forces, with Grimme's free-rotor entropy for modes under about 100 cm⁻¹. Small imaginary wavenumbers, which waters' nearly free turns often give, count as real. The terms include the spin's multiplicity and the symmetry number, which for a complex and its clusters is that of its donors on the nearest ideal polyhedron, halved if it's chiral and its ligand isn't. A linear complex has the whole molecule's, if that is larger. Other forms, conformers and orbital degeneracy aren't counted. Solutes are at 1 mol/L, and water is the pure liquid.", "energies": "Final energies are single points by PySCF, in the def2-TZVPD basis with density fitting, in SMD's continuum of water at 25 °C, with SMD18's radii for Br and I and at least 2 Å for each metal. Elements past Kr have def2's scalar-relativistic core potentials, and there is no other relativity, no spin–orbit coupling and no counterpoise correction. The second continuum is C-PCM, with 1.2 times the van der Waals radii (1.32 Å for H, and at least 2.4 Å for metals) and no surface tensions. The values in a vacuum are on the same structures. There most ions with two or more negative charges don't bind their last electrons, which only the basis holds in. Open shells are unrestricted. Several fillings of the centre's open shell were tried where its levels lie close.", "water": "With outer waters, a water molecule's chemical potential is the step from (H₂O)₁₂ to (H₂O)₁₃, by the means of about 16 searches of each. Without them, it's that of one molecule in the continuum, at 55.34 mol/L.", "properties": "Charges, spins and Wiberg's bond orders are of ωB97M-V's orbitals in SMD, in intrinsic atomic orbitals that are built on the free atoms' Hartree–Fock orbitals. The frontier levels are that calculation's too, where the lowest empty one is often a diffuse state, and the dipole is about the centre of mass.", "tests": "Of 464 species that were searched again with twice the starts, 13 came out over 14 kJ/mol lower with outer waters, which is 2.5 powers of ten in a constant, and 13 as much higher. The largest fall was 25 kJ/mol. Of 925 searches of outer waters on ions that had several, 1 ended over 25 kJ/mol above their middle one, or the lower of two. Such a stray is left out, but wouldn't be noticed in a complex with a ligand, which nearly always has only one. In 189 reactions with no outer waters, ωB97M-V/def2-QZVPPD was 2.9 kJ/mol from the main method on average (4.2% of their free energies' mean size). In 189 reactions with no outer waters, ωB97M-V by Psi4 was 0.9 kJ/mol from the main method on average (1.3% of their free energies' mean size).", "runs": "The runs below include those on rival forms, whose warnings needn't apply to the forms that are used."}, "results": [{"model": "with 12 outer waters", "equation": "[Co(H₂O)₆]²⁺ + NH₂OH ⇌ [Co(NH₂OH)(H₂O)₅]²⁺ + H₂O", "known_error": "Against 553 binding constants that were measured, or follow from measured constants, ωB97M-V's values with 12 outer waters were 2.5 powers of ten off on average (50% of their mean size), with a mean error of +1.8. The other methods' average misses were: PBE0-D3(BJ) 3.3, r²SCAN-D4 2.9, CCSD(T) 2.5 (on 131). Between like-charged cases that differ only in the ion or the ligand, the 2741 changes were off by 67% of their measured mean size, and 92% of the 1754 of a power of ten or more had the right sign. Within one oxidation state, the 2708 changes were off by 67% of their measured mean size, and 92% of the 1736 of a power of ten or more had the right sign. The check of ωB97M-V, whose marks were 2 powers of ten, 50% and 85%, was missed. For the 270 with a ligand that we class, like this one, as binding by one donor, the mean error was +0.3, with a standard deviation of 1.9. For the 78 with this case's charges, the mean error was +2.4, with a standard deviation of 1.8. For the 52 with this ion, the mean error was +2.8, with a standard deviation of 2.4. Too few have this ligand to give an error for those.", "scatter": "Independent searches of one solute's outer waters scatter by about 6 kJ/mol, which here is a standard deviation of about 1.3 in the value.", "log₁₀ K of binding": {"ωB97M-V": 3.8, "PBE0-D3(BJ)": 5.0, "r²SCAN-D4": 5.1}, "agreement": "The 3 methods agree in sign, and span 1.3, or 34% of ωB97M-V's value. They share the structures and the model of the water, whose errors aren't in that spread."}, {"model": "with no outer waters", "equation": "[Co(H₂O)₆]²⁺ + NH₂OH ⇌ [Co(NH₂OH)(H₂O)₅]²⁺ + H₂O", "known_error": "Against 553 binding constants that were measured, or follow from measured constants, ωB97M-V's values with no outer waters were 9.3 powers of ten off on average (185% of their mean size), with a mean error of +9.3. The other methods' average misses were: PBE0-D3(BJ) 10.0, r²SCAN-D4 10.1, LC-ωPBE-D3(BJ) 10.4, CCSD(T) 9.1 (on 188). Between like-charged cases that differ only in the ion or the ligand, the 2741 changes were off by 121% of their measured mean size, and 93% of the 1754 of a power of ten or more had the right sign. Within one oxidation state, the 2708 changes were off by 120% of their measured mean size, and 93% of the 1736 of a power of ten or more had the right sign. The check of ωB97M-V, whose marks were 2 powers of ten, 50% and 85%, was missed. For the 270 with a ligand that we class, like this one, as binding by one donor, the mean error was +6.9, with a standard deviation of 5.1. For the 78 with this case's charges, the mean error was +4.3, with a standard deviation of 3.5. For the 52 with this ion, the mean error was +7.8, with a standard deviation of 5.1. Too few have this ligand to give an error for those.", "log₁₀ K of binding": {"ωB97M-V": 0.9, "PBE0-D3(BJ)": 1.7, "r²SCAN-D4": 2.6, "LC-ωPBE-D3(BJ)": 1.7}, "agreement": "The 4 methods agree in sign, and span 1.7. They share the structures and the model of the water, whose errors aren't in that spread.", "in_another_continuum": {"ωB97M-V in C-PCM": 1.0}}], "free_energy's_parts_kJ_per_mol": {"ωB97M-V energy in a vacuum": -65.9, "ωB97M-V SMD solvation": 41.5, "B3LYP-D4 nuclear motion, with spin and symmetry": 19.5, "total with no outer waters": -4.9, "ωB97M-V change to the model with outer waters": -16.8, "total with 12 outer waters": -21.7}, "species": [{"species": "[Co(H₂O)₆]²⁺", "spin": "quartet", "spins_tried": ["quartet"], "ωB97M-V_⟨S²⟩": 3.754, "coordination_number": 6, "shape": "octahedral", "bonds_to_the_centre": [{"donor": "H₂O", "B3LYP-D4_lengths_Å": [2.112, 2.113, 2.113, 2.126, 2.126, 2.126], "ωB97M-V_bond_orders": [0.16, 0.16, 0.16, 0.16, 0.16, 0.16]}], "ωB97M-V_charges_e": {"Co": 1.44, "H₂O, on average": 0.09}, "ωB97M-V_spin_on_the_centre": 2.8, "most_positive_proton": {"on": "O", "ωB97M-V_charge_e": 0.436, "B3LYP-D4_bond_length_Å": 0.971}, "ωB97M-V_levels_eV": {"highest filled": -10.672, "lowest empty": 0.311}, "ωB97M-V_dipole_D": 8.37, "ωB97M-V_SMD_solvation_energy_kJ_per_mol": -928.8, "B3LYP-D4_zero_point_energy_kJ_per_mol": 384.8, "B3LYP-D4_symmetric_stretch_of_the_bonds_to_the_centre_cm⁻¹": 346, "symmetry_number": 24, "searched": {"relaxations by the learned potential": 396, "constitutions ranked by DFT": 13, "forms that DFT began to relax": 12}, "other_forms": [{"form": "[Co(H₂O)₅]²⁺", "spin": "quartet", "shape": "trigonal bipyramidal", "donors": {"H₂O": 5}, "free_energy_above_it_with_no_outer_waters_kJ_per_mol": {"ωB97M-V": 27.5, "PBE0-D3(BJ)": 23.6, "r²SCAN-D4": 29.8, "LC-ωPBE-D3(BJ)": 21.7}}], "its_clusters_with_outer_waters": [{"hydrogen_bonds_given_to_the_outer_waters": 12, "hydrogen_bonds_taken_from_them": 6, "ωB97M-V_charge_on_them_e": 0.52, "B3LYP-D4_bonds_to_the_centre_Å": {"H₂O": [2.138, 2.142, 2.143, 2.153, 2.156, 2.156]}, "ωB97M-V_chemical_potential_less_that_with_no_outer_waters_kJ_per_mol": -12.3}, {"hydrogen_bonds_given_to_the_outer_waters": 12, "hydrogen_bonds_taken_from_them": 3, "ωB97M-V_charge_on_them_e": 0.63, "B3LYP-D4_bonds_to_the_centre_Å": {"H₂O": [2.072, 2.134, 2.137, 2.148, 2.15, 2.172]}, "ωB97M-V_chemical_potential_less_that_with_no_outer_waters_kJ_per_mol": -23.4}, {"hydrogen_bonds_given_to_the_outer_waters": 12, "hydrogen_bonds_taken_from_them": 4, "ωB97M-V_charge_on_them_e": 0.59, "B3LYP-D4_bonds_to_the_centre_Å": {"H₂O": [2.073, 2.13, 2.151, 2.156, 2.162, 2.167]}, "ωB97M-V_chemical_potential_less_that_with_no_outer_waters_kJ_per_mol": -14.9}]}, {"species": "NH₂OH", "spin": "singlet", "the_ligands'_movable_protons_are_on": {"O on N": 1}, "most_positive_proton": {"on": "O", "ωB97M-V_charge_e": 0.421, "B3LYP-D4_bond_length_Å": 0.969}, "ωB97M-V_most_negative_donor's_charge_e": -0.55, "ωB97M-V_levels_eV": {"highest filled": -10.035, "lowest empty": 1.509}, "ωB97M-V_dipole_D": 0.78, "ωB97M-V_SMD_solvation_energy_kJ_per_mol": -21.9, "B3LYP-D4_zero_point_energy_kJ_per_mol": 104.1, "symmetry_number": 1, "searched": {"relaxations by the learned potential": 132, "constitutions ranked by DFT": 2, "forms that DFT began to relax": 3}, "its_clusters_with_outer_waters": [{"hydrogen_bonds_given_to_the_outer_waters": 2, "hydrogen_bonds_taken_from_them": 2, "ωB97M-V_charge_on_them_e": -0.06, "ωB97M-V_chemical_potential_less_that_with_no_outer_waters_kJ_per_mol": 6.5}, {"hydrogen_bonds_given_to_the_outer_waters": 2, "hydrogen_bonds_taken_from_them": 2, "ωB97M-V_charge_on_them_e": -0.05, "ωB97M-V_chemical_potential_less_that_with_no_outer_waters_kJ_per_mol": 9.8}, {"hydrogen_bonds_given_to_the_outer_waters": 1, "hydrogen_bonds_taken_from_them": 2, "ωB97M-V_charge_on_them_e": -0.06, "ωB97M-V_chemical_potential_less_that_with_no_outer_waters_kJ_per_mol": 15.2}]}, {"species": "[Co(NH₂OH)(H₂O)₅]²⁺", "spin": "quartet", "spins_tried": ["quartet"], "ωB97M-V_⟨S²⟩": 3.755, "coordination_number": 6, "shape": "octahedral", "opposite_each_other": ["H₂O and H₂O", "H₂O and H₂O", "H₂O and O on N of NH₂OH"], "bonds_to_the_centre": [{"donor": "O on N of NH₂OH", "B3LYP-D4_lengths_Å": [2.001], "ωB97M-V_bond_orders": [0.27]}, {"donor": "H₂O", "B3LYP-D4_lengths_Å": [2.122, 2.147, 2.149, 2.16, 2.163], "ωB97M-V_bond_orders": [0.15, 0.15, 0.15, 0.14, 0.14]}], "ωB97M-V_charges_e": {"Co": 1.42, "NH₂OH": 0.13, "H₂O, on average": 0.09}, "ωB97M-V_spin_on_the_centre": 2.78, "the_ligands'_movable_protons_are_on": {"amine N": 1}, "most_positive_proton": {"on": "O", "ωB97M-V_charge_e": 0.437, "B3LYP-D4_bond_length_Å": 0.971}, "ωB97M-V_levels_eV": {"highest filled": -10.115, "lowest empty": 0.384}, "ωB97M-V_dipole_D": 4.75, "ωB97M-V_SMD_solvation_energy_kJ_per_mol": -878.4, "B3LYP-D4_zero_point_energy_kJ_per_mol": 436.9, "symmetry_number": 4, "searched": {"relaxations by the learned potential": 704, "constitutions ranked by DFT": 67, "forms that DFT began to relax": 20}, "other_forms": [{"form": "[Co(NH₂OH)(H₂O)₅]²⁺", "spin": "quartet", "shape": "octahedral", "donors": {"amine N of NH₂OH": 1, "H₂O": 5}, "the_ligands'_movable_protons_are_on": {"O on N": 1}, "free_energy_above_it_with_no_outer_waters_kJ_per_mol": {"ωB97M-V": -6.5, "PBE0-D3(BJ)": -5.1, "r²SCAN-D4": 0.8, "LC-ωPBE-D3(BJ)": -6.2}}], "B3LYP-D4_harmonic_wavenumbers_cm⁻¹": "30 64 93 98 103 119 121 124 136 141 152 159 167 174 188 231 242 255 276 301 319 328 364 393 401 407 414 427 520 537 556 562 580 1038 1186 1197 1516 1574 1575 1578 1583 1587 1595 1598 3300 3402 3449 3749 3751 3751 3752 3754 3822 3825 3826 3828 3829", "B3LYP-D4_atoms_Å": "Co 0.000 0.000 0.000; N 2.731 -0.935 -0.288; O 1.413 -1.370 -0.361; H 2.800 0.066 -0.551; H 3.329 -1.480 -0.926; O 1.353 1.514 -0.744; O -1.376 -1.481 0.723; O -1.527 1.440 0.310; O 0.757 0.544 1.949; O -0.832 -0.298 -1.959; H 3.116 -1.039 0.665; H 1.173 1.849 -1.637; H 1.472 2.300 -0.186; H -1.299 -1.672 1.672; H -1.302 -2.344 0.283; H -2.406 1.095 0.535; H -1.350 2.146 0.952; H 1.354 -0.106 2.352; H 0.063 0.695 2.612; H -1.753 -0.603 -1.975; H -0.337 -0.949 -2.484", "forms_compared_with_outer_waters": {"about": "Each is from its own search, and as DFT left it. Their free energies are by ωB97M-V and the learned potential's vibrations, and are unsure by about 10 kJ/mol. ", "forms": [{"form": "[Co(NH₂OH)(H₂O)₅]²⁺", "spin": "quartet", "shape": "octahedral", "donors": {"O on N of NH₂OH": 1, "H₂O": 5}, "the_ligands'_movable_protons_are_on": {"amine N": 1}, "free_energy_kJ_per_mol": 0}, {"form": "[Co(NH₂OH)(H₂O)₅]²⁺", "spin": "quartet", "shape": "octahedral", "donors": {"amine N of NH₂OH": 1, "H₂O": 5}, "the_ligands'_movable_protons_are_on": {"O on N": 1}, "free_energy_kJ_per_mol": 4}]}, "its_clusters_with_outer_waters": [{"hydrogen_bonds_given_to_the_outer_waters": 11, "hydrogen_bonds_taken_from_them": 5, "ωB97M-V_charge_on_them_e": 0.42, "B3LYP-D4_bonds_to_the_centre_Å": {"O on N of NH₂OH": [2.103], "H₂O": [2.132, 2.133, 2.148, 2.152, 2.174]}, "ωB97M-V_chemical_potential_less_that_with_no_outer_waters_kJ_per_mol": -32.2}], "the_first_cluster's_B3LYP-D4_atoms_Å": "Co 0.000 0.000 0.000; N 2.865 -0.524 -0.560; O 1.616 -1.112 -0.756; H 2.795 0.500 -0.691; H 3.549 -0.894 -1.235; O 0.968 1.677 -0.896; O -0.885 -1.775 0.835; O -1.595 1.187 0.812; O 1.027 0.578 1.827; O -1.138 -0.335 -1.772; H 3.199 -0.719 0.413; H 0.982 1.685 -1.888; H 0.538 2.511 -0.603; H -0.929 -1.831 1.823; H -0.329 -2.546 0.570; H -2.511 1.035 0.450; H -1.376 2.139 0.671; H 1.805 0.018 2.081; H 0.396 0.551 2.581; H -1.903 -0.934 -1.606; H -0.599 -0.742 -2.484; O -4.038 0.645 -0.161; H -4.724 0.655 0.524; H -3.884 -0.311 -0.365; O -3.153 -1.849 -0.734; H -3.543 -2.714 -1.004; H -2.474 -2.028 -0.048; O 1.084 -3.543 0.160; H 1.454 -2.726 -0.272; H 1.095 -4.247 -0.505; O -0.824 -1.957 3.550; H -1.002 -1.003 3.726; H -1.535 -2.451 3.985; O -0.436 3.638 0.416; H 0.237 3.715 1.139; H -0.736 4.536 0.209; O 1.492 3.294 2.290; H 2.367 3.582 1.990; H 1.463 2.326 2.110; O 0.948 -1.196 -3.336; H 1.179 -1.996 -3.830; H 1.322 -1.294 -2.419; O -1.171 0.724 3.479; H -1.323 1.469 4.078; H -1.537 0.981 2.599; O 1.638 -3.181 2.865; H 0.803 -2.771 3.177; H 1.443 -3.462 1.944; O 1.177 1.527 -3.597; H 1.108 0.547 -3.680; H 0.415 1.876 -4.083; O 3.132 -1.057 2.188; H 3.851 -0.877 2.811; H 2.666 -1.879 2.508; O -4.329 -4.197 -1.561; H -4.532 -4.813 -0.839; H -3.778 -4.713 -2.171"}], "run_times": ["a search by a learned potential (OrbMol-v2, with a cheap continuum), with single points by B3LYP-D4 in C-PCM water in PySCF, 6 runs (3 to 24 atoms): 18 to 907 s each on 8 vCPUs (AMD EPYC).", "relaxation of the likeliest forms by B3LYP-D4 in C-PCM water, in PySCF, 5 runs (21 to 24 atoms): 480 to 2,049 s each on 8 vCPUs (AMD EPYC, Intel Xeon).", "a search by a learned potential (OrbMol-v2, with a cheap continuum), with single points and forces by B3LYP-D4 in C-PCM water in PySCF, 3 runs (22 to 24 atoms): 264 to 560 s each on 8 vCPUs (AMD EPYC).", "relaxation of the likeliest forms by B3LYP-D4 in C-PCM water, in PySCF, 2 runs (3 to 5 atoms): 17 to 33 s each on 4 vCPUs (AMD EPYC).", "vibrations by B3LYP-D4 in C-PCM water, in PySCF, 2 runs (3 to 5 atoms): 5 to 11 s each on 4 vCPUs (AMD EPYC).", "def2-TZVPD single points in PySCF, in four functionals in SMD water, and in ωB97M-V also in C-PCM and a vacuum, 11 runs (3 to 21 atoms): 11 to 665 s each on 4 vCPUs (AMD EPYC).", "vibrations by B3LYP-D4 in C-PCM water, in PySCF, 4 runs (16 to 21 atoms): 251 to 656 s each on 16 vCPUs (AMD EPYC, Intel Xeon).", "a search of outer waters by a learned potential (OrbMol-v2, with a cheap continuum), 8 runs (41 to 57 atoms): 557 to 1,304 s each on 32 vCPUs (AMD EPYC, Intel Xeon).", "relaxation with outer waters by B3LYP-D4 in C-PCM water, in PySCF, 8 runs (41 to 57 atoms): 406 to 1,806 s each on 16 vCPUs (AMD EPYC, Intel Xeon).", "vibrations with outer waters by B3LYP-D4 in C-PCM water, in PySCF, 16 runs (41 to 57 atoms): 809 to 2,063 s each on 32 vCPUs (AMD EPYC, Intel Xeon).", "def2-TZVPD single points in PySCF, in three functionals in SMD water, 3 runs (55 atoms): 1,372 to 1,709 s each on 16 vCPUs (AMD EPYC).", "def2-TZVPD single points in PySCF, in three functionals in SMD water, 3 runs (41 atoms): 702 to 901 s each on 8 vCPUs (AMD EPYC, Intel Xeon).", "def2-TZVPD single points in PySCF, in three functionals in SMD water, 2 runs (57 atoms): 1,051 to 1,192 s each on 32 vCPUs (AMD EPYC)."]}